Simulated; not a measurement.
{"formula": "AgFeSe2", "space_group": "I-42d", "property": "relaxed structure and ground state", "method": {"name": "revPBE+D3", "program": "dft", "in_general": "The crystal is relaxed with density functional theory in a plane-wave PAW code, using revPBE+D3, with spin. That is revPBE, a GGA functional, with the D3(BJ) correction for dispersion forces. DFT starts from a learned potential's guess (PET-MAD or PET-OMat) where that lies near the starting structure, and from the starting structure too where the guess goes far. A few collinear magnetic orders are tried wherever a moment survives, and the relaxation keeps the starting symmetry unless such an order lowers it. All this is at 0 K, for perfectly ordered crystals, without zero-point energy, spin–orbit coupling or a Hubbard U.", "caveats": ["The ground state's runs didn't search the filling of the open d or f shell, so a state of lower energy, perhaps with a gap, may have been missed."]}, "values": {"volume_Å3_per_atom": 22.55, "density_g_per_cm3": 5.92, "formation_energy_eV_per_atom": -0.156, "band_gap_eV": 0.0, "magnetic_order": "antiferromagnetic", "net_spin_moment_μB_per_formula_unit": 0.0, "largest_atomic_spin_moment_μB": 2.99}, "structure": {"cell": {"a": 5.86, "c": 10.507}, "sites": [["Ag", "4a", 0, 0, 0], ["Fe", "4b", 0, 0, 0.5], ["Se", "8d", 0.2899, 0.25, 0.125]], "relaxed_in": "revPBE+D3", "starting_structure": "a calculated one from the Alexandria database", "before_relaxation": {"space_group": "I-42d", "cell": {"a": 5.92, "c": 11.084}, "sites": [["Ag", "4a", 0, 0, 0], ["Fe", "4b", 0, 0, 0.5], ["Se", "8d", 0.2869, 0.25, 0.125]]}}, "notes_on_the_results": {"notes": ["Relaxed AgFeSe₂: space group I-42d, 8 atoms in the primitive cell, 22.55 Å³ per atom, 5.92 g/cm³", "Neighbours: Ag has 4 Se at 2.60 Å [AgSe₄ tetrahedron, angles 105 to 119°]. Fe has 4 Se at 2.32 Å [FeSe₄ tetrahedron]. Se has 2 Fe at 2.32 Å (116° apart) and 2 Ag at 2.60 Å. The shortest Ag–Ag distance is 3.93 Å, Ag–Fe 3.93 Å and Fe–Fe 3.93 Å.", "Formation energy: −0.156 eV per atom, from fcc Ag (space group Fm-3m), ferromagnetic bcc Fe (space group Im-3m) and trigonal Se (space group P3_121).", "Magnetism: antiferromagnetic, with no net moment. Spins are opposed in all of the Fe–Fe pairs at 3.93 Å. The spins form alternating (001) layers, 2.6 Å apart. The moments within atomic spheres, whose radii are about 0.4 of each atom's shortest bond and so grow with it, are Fe ±2.99 μB.", "This is the lowest state found from 18 collinear starts. On one structure close to the final one, rougher runs with fewer k-points give the states these energies in meV per Fe, by the share of Fe–Fe pairs that are opposed: this order (all at 3.93 Å and none at 5.86 Å), −424; 3/4 at 3.93 Å and half at 5.86 Å, −340; half at 3.93 Å and all at 5.86 Å, −226; half at 3.93 Å and none at 5.86 Å, −204; parallel, 0. With each relaxed and with the full k-points, this state lies 419 meV per Fe below parallel spins. The list leaves out further states, from −96 up.", "Band gap (revPBE+D3): none, or under 0.05 eV, as the valence and conduction bands touch or nearly do. They are at most 0.02 eV apart, and the search goes no further. The density of states at the Fermi level, averaged over about 0.1 eV, is 0.04 per eV per atom."]}, "run_times": {"this_calculation": ["The learned potential PET-OMat, first guess at the structure, which DFT may not use (8 atoms): 9 s on 4 vCPUs (AMD EPYC).", "revPBE+D3 single point, 19 runs: from 5 s (8 atoms, 75 k-points, spin-polarised, light settings) to 36 s (16 atoms, 100 k-points, spin-polarised, light settings) on 4 vCPUs (AMD EPYC), summing to 4.3 min.", "revPBE+D3 single point, 6 runs (16 atoms, 108 k-points, spin-polarised, light settings): 13 to 27 s each on 16 vCPUs, summing to 2.0 min.", "revPBE+D3 relaxation, 2 runs (8 atoms, 200 k-points, spin-polarised): 24 s (6 steps) and 55 s (10 steps) on 4 vCPUs (AMD EPYC).", "revPBE+D3 relaxation, 5 runs (spin-polarised): from 11 s (8 atoms, 245 k-points, 6 steps) to 61 s (16 atoms, 128 k-points, 12 steps) on 16 vCPUs, summing to 2.4 min.", "revPBE+D3 single point with band energies, 2 runs (8 atoms, 200 k-points, spin-polarised): 16 s (bands at 18 k-points) and 30 s (bands at 98 k-points) on 4 vCPUs (AMD EPYC).", "revPBE+D3 single point with band energies (8 atoms, 200 k-points, bands at 642 k-points, spin-polarised): 36 s on 16 vCPUs (AMD EPYC).", "s-dftd3, D3 dispersion energies at several volumes (8 atoms): 1 s on 4 vCPUs (AMD EPYC).", "Together these used 1.8 vCPU-hours."]}}